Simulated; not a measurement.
{"material": "amorphous SiO₂/largely crystalline HfO₂ with an oxide layer of 75% Sm and 25% Al", "family": "dipole layers between amorphous silica and largely crystalline hafnia", "design": {"dopant": "Sm", "codopant": "Al", "share": 25}, "added_cations_1e14_per_cm2": {"Al": 1.81, "Sm": 5.44}, "method": "Learned potentials made this structure. NEP89 quenched the two films, and PET-MAD relaxed them, and then, with every mass set to 25 u, melted the middle of the stack at 5000 K, held it at 3200 K for 4.5 ps, cooled it to 1400 K in 9 ps and then to 100 K, and relaxed it. r²SCAN in our DFT code at 500 eV (PAW, Γ point, dipole correction) then relaxed it for up to 12 steps, towards 0.12 eV/Å. Atoms tagged 0 stayed where the potentials put them, and those tagged 2 moved as one body. The undoped stacks' and crystalline oxides' values were calculated beforehand in our DFT code, with the same PAW files. A threshold shift is the vacuum step of a blank, which is the same stack with a layer of HfO₂, less this stack's. The learned potential is poor for open 4f shells, so it melted Y in place of Sm, and only the DFT relaxation tells the two apart. There Sm is trivalent, with its 4f electrons held in the core, so their levels are left out of the gap.", "check_against_measurements": "This method missed its check: for six elements, differences between mean shifts were 0.32 V off, where 0.25 was allowed and predicting no change gives 0.44. That supports a large change's direction, and not its size. The other quantities are unchecked. Measured with Al alone, in other stacks: +40 mV for each 10¹⁴/cm² (Suarez-Segovia et al., IEEE Electron Device Letters), and +0.12 V for 0.56 nm of its oxide (Zheng et al., IEEE Transactions on Electron Devices, 2022). No measured shift was compared for Sm.", "limits": "There is no silicon channel, gate metal or fixed charge, and the layer was put at the interface by hand. The potentials have no explicit long-range electrostatics. PET-MAD's energies favour large dipoles more than r²SCAN's do, so it probably exaggerates differences between layers. The slab's free faces can set its gap. The melt's height is fixed by an assumed volume for each oxide, which the added thickness mostly repeats.", "note": "This is one small glass. Its step scatters from glass to glass by 0.6 to 1.2 V, depending on the layer, so only the mean of many is a prediction. A state's shares are as our DFT code divides it among the atoms, and another division would give other shares.", "caution": "Some of these results are doubtful; see the notes after them.", "zero_of_the_shifts": "The blank only adds HfO₂ to HfO₂, which should shift nothing, yet its vacuum step lies 0.26 ± 0.05 V from that of the stack with no layer, for an unknown cause. So the zero of these shifts is unsure by about that much, and those from the blank were mostly more negative than the measured ones.", "threshold_shift_of_all_cells_V": {"mean": -0.41, "standard_error": 0.08, "cells": 128, "mean_from_the_stack_with_no_layer": -0.145}, "r2SCAN": {"vacuum_step_hafnia_less_silica_eV": -0.903, "slab_gap_eV": 4.262, "highest_filled_state_shares": {"O": 0.93, "Si": 0.0, "Hf": 0.04, "Sm": 0.02, "Al": 0.0}, "lowest_empty_state_shares": {"O": 0.4, "Si": 0.0, "Hf": 0.6, "Sm": 0.0, "Al": 0.0}, "threshold_shift_V": -0.492, "largest_force_left_eV_per_angstrom": 0.12, "dopants": {"Al": {"effective_coordination_number": 4.56, "oxygen_bond_angstrom": 1.834, "share_of_its_oxygens_on_Si": 0.0, "share_of_its_oxygens_on_Hf": 0.9}, "Sm": {"effective_coordination_number": 5.33, "oxygen_bond_angstrom": 2.312, "share_of_its_oxygens_on_Si": 0.22, "share_of_its_oxygens_on_Hf": 0.89}}, "Si_O_Si_bridges": 45, "oxygens_on_one_Si": 6, "O_O_bonds": 0}, "structure_from_the_learned_potentials": {"cell_angstrom": [10.5, 10.5, 29.0], "elements": "O O Si O Si O O O O O Si Si O O O O O O O Si O O Si O O O O O Si O O O O Si O Si O Si O O Si O O O Si O O O Si O Si Si Si Si Si O O O O O O O O O Si Si Si Si O Si O Si O O O Hf O O O O O O O Hf Hf O O O O O Hf Hf O O O O O O Hf Hf O O Hf O Hf O O Hf Hf O Hf Hf O O Hf O Hf O O Hf O O O O O O Hf O Hf O O Hf O O O Hf O Hf Hf O O Hf Hf O Sm O Al Al O O O Sm O Sm Sm Sm O O O Sm O O O O", "tags": "11101100100001111100010011001010101110101001101101000000001100000111111121221212111222211121221111211111122112211222122221212222112211121122211211111111111111111111", "positions_angstrom": [[1.306, 3.472, 11.395], [10.302, 4.071, 9.344], [1.944, 0.59, 9.437], [2.556, 7.418, 8.643], [2.69, 1.041, 14.96], [9.581, 0.337, 13.828], [2.048, 0.667, 7.816], [3.734, 3.728, 5.883], [1.624, 9.55, 9.779], [0.396, 8.59, 7.599], [4.088, 7.032, 8.293], [5.14, 9.681, 6.764], [4.251, 5.845, 7.206], [3.006, 1.122, 13.324], [4.884, 10.445, 11.913], [7.188, 3.794, 12.282], [0.137, 7.451, 9.99], [1.05, 5.97, 11.863], [7.866, 5.01, 7.494], [4.957, 4.532, 6.567], [5.914, 10.472, 7.966], [8.242, 0.04, 9.245], [1.022, 4.642, 8.456], [4.654, 8.32, 7.503], [6.76, 1.654, 10.663], [6.382, 8.993, 10.19], [7.579, 8.41, 7.794], [7.849, 2.363, 8.233], [0.136, 2.858, 10.393], [9.134, 9.117, 5.722], [1.586, 2.141, 15.371], [1.551, 3.405, 7.545], [7.15, 4.387, 9.81], [1.189, 8.236, 8.947], [6.862, 9.063, 12.89], [10.21, 6.806, 11.458], [4.592, 7.926, 11.795], [7.139, 3.821, 8.313], [3.579, 5.362, 11.642], [9.204, 5.132, 5.351], [2.067, 4.945, 11.154], [6.347, 9.361, 5.688], [3.873, 10.435, 6.091], [2.152, 5.066, 9.526], [5.735, 9.103, 11.71], [7.524, 7.031, 5.607], [6.306, 6.068, 11.666], [0.697, 1.542, 9.701], [2.306, 0.413, 6.233], [3.064, 1.09, 10.503], [7.704, 5.474, 5.945], [7.001, 9.549, 8.789], [0.225, 5.644, 5.738], [2.143, 3.384, 6.003], [7.676, 8.526, 6.169], [5.615, 3.677, 7.784], [6.231, 4.824, 5.539], [2.024, 1.841, 5.499], [4.836, 6.53, 9.61], [9.142, 2.305, 10.722], [0.423, 7.21, 5.282], [0.58, 5.734, 7.332], [1.295, 9.807, 5.567], [1.266, 4.502, 5.174], [0.193, 8.676, 6.007], [4.767, 6.43, 11.23], [7.461, 5.01, 11.239], [8.063, 1.585, 9.698], [8.895, 5.763, 11.371], [6.371, 2.392, 12.058], [4.739, 2.552, 11.973], [3.848, 1.17, 11.937], [9.187, 6.821, 21.992], [0.461, 2.836, 19.842], [7.438, 9.574, 23.765], [5.69, 8.285, 23.385], [2.941, 6.777, 15.533], [2.192, 4.301, 21.802], [7.006, 6.805, 16.422], [3.942, 1.891, 23.824], [2.454, 5.425, 18.078], [7.847, 4.125, 15.538], [8.988, 5.256, 18.029], [9.194, 3.042, 23.39], [0.439, 0.457, 22.291], [5.696, 4.293, 21.805], [0.443, 1.891, 23.819], [5.658, 2.804, 17.789], [0.481, 10.307, 20.062], [6.652, 1.622, 13.444], [9.188, 8.286, 23.384], [9.055, 9.369, 19.643], [3.935, 9.575, 23.76], [7.439, 7.133, 23.812], [3.888, 0.276, 20.144], [4.02, 2.919, 19.758], [3.841, 5.453, 20.205], [9.343, 2.784, 17.724], [7.439, 5.702, 22.285], [7.766, 0.038, 14.29], [1.903, 7.816, 18.577], [4.063, 8.152, 19.93], [5.603, 9.474, 19.737], [7.469, 2.973, 19.718], [2.36, 9.407, 19.732], [3.937, 7.135, 23.811], [3.94, 4.33, 23.757], [2.225, 4.044, 19.646], [4.041, 1.52, 18.134], [0.435, 9.576, 23.756], [3.938, 5.704, 22.285], [4.941, 6.327, 15.986], [7.432, 0.146, 20.168], [7.444, 1.889, 23.826], [3.94, 0.457, 22.297], [0.441, 4.332, 23.753], [7.466, 6.616, 18.33], [5.693, 9.544, 21.807], [2.19, 6.823, 21.987], [5.694, 3.039, 23.392], [2.192, 1.571, 22.003], [4.0, 1.388, 15.93], [5.689, 6.817, 21.995], [9.466, 7.624, 18.735], [2.187, 9.547, 21.802], [9.192, 4.296, 21.802], [2.192, 3.043, 23.388], [5.693, 1.568, 22.01], [2.52, 8.42, 16.535], [0.284, 4.963, 16.374], [9.19, 1.572, 22.006], [7.441, 0.454, 22.298], [0.455, 5.428, 19.935], [8.464, 8.799, 15.07], [0.596, 7.863, 16.368], [2.188, 8.287, 23.381], [5.512, 5.704, 18.33], [5.714, 4.072, 19.603], [0.439, 5.706, 22.28], [7.444, 4.33, 23.76], [9.184, 9.546, 21.805], [9.235, 3.971, 19.684], [0.423, 6.447, 17.911], [0.44, 7.136, 23.807], [0.022, 9.033, 14.4], [2.438, 10.45, 17.98], [3.822, 6.674, 18.847], [9.202, 4.154, 16.582], [7.462, 5.471, 20.137], [7.142, 8.28, 19.352], [7.282, 1.059, 15.935], [7.474, 1.358, 18.104], [5.52, 6.834, 14.249], [2.328, 4.129, 16.108], [0.527, 1.358, 18.163], [7.543, 7.11, 14.163], [2.306, 2.776, 17.932], [2.164, 9.957, 15.172], [4.477, 4.402, 15.691], [6.088, 2.858, 15.411], [9.86, 7.738, 12.723], [4.281, 7.764, 17.415], [5.54, 0.129, 18.146], [9.242, 0.02, 18.094]]}, "structure_after_r2SCAN": {"cell_angstrom": [10.5, 10.5, 29.0], "elements": "O O Si O Si O O O O O Si Si O O O O O O O Si O O Si O O O O O Si O O O O Si O Si O Si O O Si O O O Si O O O Si O Si Si Si Si Si O O O O O O O O O Si Si Si Si O Si O Si O O O Hf O O O O O O O Hf Hf O O O O O Hf Hf O O O O O O Hf Hf O O Hf O Hf O O Hf Hf O Hf Hf O O Hf O Hf O O Hf O O O O O O Hf O Hf O O Hf O O O Hf O Hf Hf O O Hf Hf O Sm O Al Al O O O Sm O Sm Sm Sm O O O Sm O O O O", "tags": "11101100100001111100010011001010101110101001101101000000001100000111111121221212111222211121221111211111122112211222122221212222112211121122211211111111111111111111", "positions_angstrom": [[1.286, 3.447, 11.379], [10.296, 4.07, 9.338], [1.873, 0.592, 9.409], [2.556, 7.418, 8.643], [2.656, 1.034, 14.776], [9.559, 0.38, 13.514], [2.048, 0.667, 7.816], [3.734, 3.728, 5.883], [1.57, 9.554, 9.799], [0.396, 8.59, 7.599], [4.088, 7.032, 8.293], [5.14, 9.681, 6.764], [4.251, 5.845, 7.206], [2.857, 1.265, 13.145], [4.747, 10.446, 11.821], [7.091, 3.766, 12.239], [0.132, 7.372, 9.902], [1.016, 5.933, 11.827], [7.866, 5.01, 7.494], [4.957, 4.532, 6.567], [5.914, 10.472, 7.966], [8.255, 0.018, 9.252], [1.022, 4.642, 8.456], [4.654, 8.32, 7.503], [6.688, 1.661, 10.51], [6.307, 8.987, 10.135], [7.579, 8.41, 7.794], [7.849, 2.363, 8.233], [0.096, 2.847, 10.386], [9.134, 9.117, 5.722], [1.41, 1.917, 15.328], [1.551, 3.405, 7.545], [7.112, 4.382, 9.796], [1.189, 8.236, 8.947], [6.814, 9.102, 12.75], [10.18, 6.739, 11.351], [4.517, 7.933, 11.736], [7.139, 3.821, 8.313], [3.558, 5.346, 11.657], [9.204, 5.132, 5.351], [2.06, 4.917, 11.139], [6.347, 9.361, 5.688], [3.873, 10.435, 6.091], [2.16, 5.05, 9.52], [5.646, 9.122, 11.641], [7.524, 7.031, 5.607], [6.292, 6.073, 11.625], [0.604, 1.517, 9.67], [2.306, 0.413, 6.233], [3.019, 1.163, 10.38], [7.704, 5.474, 5.945], [7.001, 9.549, 8.789], [0.225, 5.644, 5.738], [2.143, 3.384, 6.003], [7.676, 8.526, 6.169], [5.615, 3.677, 7.784], [6.231, 4.824, 5.539], [2.024, 1.841, 5.499], [4.813, 6.494, 9.608], [9.092, 2.318, 10.722], [0.423, 7.21, 5.282], [0.58, 5.734, 7.332], [1.295, 9.807, 5.567], [1.266, 4.502, 5.174], [0.193, 8.676, 6.007], [4.739, 6.426, 11.23], [7.418, 4.99, 11.217], [8.063, 1.569, 9.665], [8.877, 5.68, 11.337], [6.297, 2.368, 11.901], [4.682, 2.585, 11.828], [3.775, 1.218, 11.813], [9.226, 6.762, 21.693], [0.482, 2.817, 19.455], [7.476, 9.514, 23.466], [5.728, 8.225, 23.087], [2.983, 6.791, 15.283], [2.23, 4.242, 21.503], [7.04, 6.825, 16.216], [3.98, 1.832, 23.525], [2.506, 5.415, 17.795], [8.006, 4.392, 15.1], [9.046, 5.266, 17.735], [9.232, 2.983, 23.091], [0.477, 0.398, 21.992], [5.734, 4.233, 21.506], [0.482, 1.832, 23.52], [5.678, 2.844, 17.513], [0.523, 10.263, 19.762], [6.584, 1.523, 13.216], [9.226, 8.226, 23.085], [9.107, 9.352, 19.353], [3.973, 9.516, 23.461], [7.477, 7.074, 23.513], [3.923, 0.254, 19.848], [4.069, 2.89, 19.51], [3.874, 5.419, 19.913], [9.328, 2.83, 17.324], [7.478, 5.642, 21.987], [7.781, -0.004, 14.061], [1.963, 7.778, 18.337], [4.098, 8.128, 19.685], [5.626, 9.443, 19.431], [7.521, 2.991, 19.456], [2.39, 9.402, 19.442], [3.975, 7.076, 23.513], [3.978, 4.271, 23.458], [2.261, 4.018, 19.353], [4.089, 1.533, 17.879], [0.473, 9.517, 23.457], [3.976, 5.645, 21.987], [4.978, 6.4, 15.753], [7.466, 0.11, 19.884], [7.482, 1.83, 23.528], [3.978, 0.398, 21.999], [0.479, 4.272, 23.454], [7.526, 6.61, 18.105], [5.732, 9.484, 21.508], [2.228, 6.764, 21.689], [5.732, 2.98, 23.093], [2.23, 1.512, 21.704], [3.957, 1.54, 15.642], [5.727, 6.758, 21.696], [9.513, 7.592, 18.5], [2.225, 9.488, 21.503], [9.23, 4.237, 21.503], [2.231, 2.984, 23.089], [5.731, 1.509, 21.711], [2.573, 8.428, 16.301], [0.351, 5.024, 16.07], [9.228, 1.512, 21.707], [7.479, 0.395, 22.0], [0.501, 5.398, 19.655], [8.542, 8.82, 14.866], [0.642, 7.905, 16.154], [2.227, 8.228, 23.082], [5.54, 5.725, 18.074], [5.744, 4.067, 19.317], [0.477, 5.647, 21.981], [7.482, 4.27, 23.461], [9.222, 9.487, 21.506], [9.297, 3.955, 19.376], [0.476, 6.455, 17.644], [0.478, 7.076, 23.509], [0.114, 9.087, 14.109], [2.536, 10.398, 17.654], [3.858, 6.671, 18.592], [9.272, 4.243, 16.251], [7.49, 5.46, 19.85], [7.185, 8.296, 19.038], [7.348, 1.116, 15.636], [7.508, 1.34, 17.843], [5.575, 6.879, 14.027], [2.409, 4.113, 15.779], [0.571, 1.346, 17.619], [7.694, 6.962, 14.02], [2.404, 2.793, 17.663], [2.316, 9.917, 14.894], [4.576, 4.479, 15.416], [6.226, 2.986, 15.068], [9.786, 7.733, 12.527], [4.328, 7.814, 17.186], [5.543, 0.108, 17.834], [9.286, -0.064, 17.765]]}, "notes_on_the_results": {"known_limit": "Where our DFT code holds a lanthanide's 4f shell in the core, it uses pslibrary's PAW files with an added f projector. That projector was set by agreement with VASP, so a repeat in VASP isn't wholly independent. "}, "run_times": ["melt and quench of 2 cells with the learned potential PET-MAD, 64 runs (164 atoms): 2,030 to 4,439 s each on 4 vCPUs (AMD EPYC, Intel Xeon).", "r²SCAN relaxation in our DFT code, 128 runs (164 atoms): 111 to 1,265 s each on 16 vCPUs (AMD EPYC, Intel Xeon).", "HSE06 single point in our DFT code, 4 runs (164 atoms): 467 to 897 s each on 16 vCPUs (AMD EPYC, Intel Xeon)."]}